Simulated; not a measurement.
{"fragment": "H2O", "formula": "H2O", "face": "η₂-CuAl(001)", "about": "Part of a network of reactions for the thermal atomic layer deposition of CuAl on itself. The slab was cut from the crystal at rev-vdW-DF2's lattice (a = 12.064, b = 4.085, c = 6.914 Å), and is 11.3 Å thick, with its lowest 70% of atoms held and Al and Cu outermost. That cell is monoclinic, with β = 124.9°. In rev-vdW-DF2 it had the lowest surface energy of 43 endings of 6 low-index faces that aren't polar, each in its smallest cell, at chemical potentials midway between those of the film's equilibria with its two neighbouring solids. In rev-vdW-DF2's tests of this slab with Cl, CO and an adatom, a finer k-mesh than the energies' moved an energy of adsorption by up to 0.02 eV (1.6%), a wider cell (where the site was the same) by 0.01 eV (1.1%), and more held layers by 0.05 eV (3.6%), where the percentages are of those energies' mean size. The film is taken to be this form of the crystal, though it may grow in another, or be amorphous.", "method": "Plane-wave PAW DFT. rev-vdW-DF2 made the structures and vibrations, from starts that learned potentials proposed, and r²SCAN+rVV10, optB88-vdW and RPBE are single points on those structures. optB88-vdW is close kin to rev-vdW-DF2, so their agreement shows little, and RPBE has no dispersion, so it binds large fragments too weakly. A star marks what is adsorbed. Each fragment is alone in its cell on a clean face, where a film that grows is crowded and rough. Energies are electronic, with no zero-point energy unless they say so. The slab is Al60Cu55, with its lowest 80 atoms held, in a cell of 1.23 nm² by 27.5 Å, with a dipole correction. Its k-mesh is 2×2 shifted for structures and 3×3 shifted for energies, which are extrapolated from a Gaussian smearing of 0.2 eV. Each energy had a search for lower electronic states. rev-vdW-DF2's also tested for a magnet, and the other methods have spin only where it found one. Free molecules and solids were relaxed in rev-vdW-DF2 too, in cells and meshes of their own, and each method has one cutoff for them and the slab. Atoms count as bonded within 1.22 times the sum of their covalent radii plus 0.1 Å, and hollows of different stacking aren't told apart. Wavenumbers are with the slab held still, so by the reduced mass the stretch of a bond to one of its atoms is too low, by up to about half where that atom is much the lighter.", "search": "The learned potential PET-MAD relaxed 32 starts, which were made by docking it at random sites. It then tried 16 changes to the lowest. Another learned potential relaxed 96 more starts. DFT relaxed 3 of the proposed structures.", "known_errors": ["Against 9 binding energies of H, O and small molecules on Ru, Rh and Ir, derived from measurements, the mean absolute error was 0.33 eV (29% of the mean size) in rev-vdW-DF2, 0.49 (43%) in r²SCAN+rVV10, 0.33 (29%) in optB88-vdW and 0.29 (25%) in RPBE. In rev-vdW-DF2, all of them were too strong. RPBE's error is mostly that of NH₃ and two alkanes, which it binds too weakly or not at all. In rev-vdW-DF2, 7 differences between them of over 0.2 eV (0.61 on average) were 25% off, and 100% had the right sign. So rev-vdW-DF2 missed our pass mark (0.2 eV and 25%, with differences under 50% off and 85% right in sign). Trends between faces are barely tested. No measured case had a halogen, a precursor or a large ligand, or was on Mo or a compound.", "A random 75 early fragments were searched again, about three times as hard and from another seed. In rev-vdW-DF2 that found a state over 0.1 eV lower (3% of a mean formation energy) in 6 of them, by at most 0.8 eV. The larger ones among them had had about 50 to 65 starts on PET-MAD, where later ones have 112."], "adsorption_energy_eV": {"reaction": "H2O(g) → H2O*", "rev-vdW-DF2": -0.76, "r²SCAN+rVV10": -0.89, "optB88-vdW": -0.76, "RPBE": -0.42, "range": "0.47 eV, 66% of their mean size (0.13 eV without RPBE)", "signs": "agree"}, "desorption": {"about": "Whole, by detailed balance with an ideal gas, assuming that every collision sticks with no barrier, on 15 sites a nm². It may react sooner. The adsorbate's atoms vibrate harmonically on a rigid slab, with imaginary modes and those under 50 cm⁻¹ raised to that, which understates the entropy of what is loosely bound.", "°C": [200, 300, 400], "rev-vdW-DF2_zero_point_change_on_adsorbing_eV": 0.08, "free_energy_of_adsorption_at_10_Pa_eV": {"rev-vdW-DF2": [0.36, 0.58, 0.8], "r²SCAN+rVV10": [0.24, 0.46, 0.68], "optB88-vdW": [0.36, 0.58, 0.8], "RPBE": [0.7, 0.92, 1.14]}, "log10_rate_constant_per_s": {"rev-vdW-DF2": [8.1, 9.4, 10.2], "r²SCAN+rVV10": [6.8, 8.3, 9.3], "optB88-vdW": [8.1, 9.3, 10.2], "RPBE": [11.8, 12.4, 12.8], "range": [5.0, 4.1, 3.5], "range_without_RPBE": [1.3, 1.1, 0.9]}}, "in_rev-vdW-DF2": {"bonded": "O to 1 Al", "bonds_to_the_slab_Å": {"O1–Al(s)": [2.01]}, "own_bonds_Å": {"O1–H2": 0.99, "O1–H3": 0.98}, "bader_charge_e": -0.13, "bader_charges_e": {"O1": -1.27, "H2": 0.56, "H3": 0.57}, "work_function_eV": {"clean": 4.09, "with_it": 3.8}, "largest_move_of_a_slab_atom_Å": 0.1, "wavenumbers_cm-1": "90 113 248 282 566 653 1536 3298 3536", "poses_and_their_eV_above_it_on_the_structures_mesh": [["O to 1 Al", 0.0], ["O to 1 Al", 0.07]], "structure_Å": "O1 0.00 0.00 1.87; H2 0.43 0.87 1.66; H3 0.71 -0.58 2.22; Al(s) -0.60 -0.73 0.10"}, "run_times": ["a search for a fragment's poses with the learned potential PET-MAD (118 atoms): 144 s on 16 vCPUs (AMD EPYC).", "relaxations with a learned potential, and not DFT (118 atoms): 8 s on one shared H100.", "rev-vdW-DF2 relaxation of a slab, 4 runs (115 to 118 atoms): 109 to 205 s each on 16 vCPUs (AMD EPYC, Intel Xeon).", "rev-vdW-DF2 single point on a slab, with a search for lower electronic states, 3 runs (115 to 118 atoms): 61 to 696 s each on 16 vCPUs (AMD EPYC, Intel Xeon).", "r²SCAN+rVV10 single point on a slab, with a search for lower electronic states, 2 runs (115 to 118 atoms): 171 to 331 s each on 16 vCPUs (AMD EPYC).", "optB88-vdW single point on a slab, with a search for lower electronic states, 2 runs (115 to 118 atoms): 78 to 266 s each on 16 vCPUs (AMD EPYC, Intel Xeon).", "RPBE single point on a slab, with a search for lower electronic states, 2 runs (115 to 118 atoms): 43 to 95 s each on 16 vCPUs (AMD EPYC, Intel Xeon).", "rev-vdW-DF2 force constants of an adsorbate by finite differences in the DFT code (118 atoms): 315 s on 16 vCPUs (AMD EPYC)."]}